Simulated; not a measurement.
{"formula": "Gd0.5Y0.5VO3", "space_group": "Pnma", "property": "random alloy", "of": {"alloy": "Gd1-xYxVO3", "x": 0.5}, "method": {"name": "r²SCAN+U (U = 1 eV on V) on a special quasirandom cell of 80 atoms, at 0 K and without the entropy of mixing; the gap is HSE06's without spin–orbit coupling, from that cell's highest filled level to its lowest empty one", "program": "The DFT code, and icet 4.0 for the arrangement", "known_error": "In our tests on seven magnetic oxides of Ti or V, HSE06's gap was 0.9 to 2.2 eV wider than the measured one."}, "notes": ["The gap is that of one small arrangement, whose outermost levels may lie on a few atoms, so it can differ in a larger cell.", "r²SCAN+U can choose the wrong magnetic order for an end member, or give one to a crystal that really has none.", "The distances are means over each shared site's 8 nearest atoms."], "values": {"band_gap_eV": 2.38, "mixing_energy_meV_per_atom": 0.8, "interaction_parameter_eV_per_shared_site": 0.015, "formation_energy_eV_per_atom": -3.26, "net_spin_moment_μB_per_atom": 0.3, "mean_sizes_of_spin_moments_in_atomic_spheres_μB": {"Gd": 6.83, "V": 1.52}, "density_g_per_cm3": 6.46, "volume_Å3_per_atom": 11.41, "volume_above_vegards_law_percent": 0.0, "mean_nearest_neighbour_distances_Å": {"Gd–O": 2.45, "Y–O": 2.43}}, "structure": {"cell": {"a": 5.694, "b": 7.561, "c": 5.301}, "sites": [[{"Gd": 0.5, "Y": 0.5}, "4c", 0.0695, 0.25, 0.4814], ["V", "4a", 0, 0, 0], ["O", "4c", 0.4592, 0.25, 0.6099], ["O", "8d", 0.1904, 0.555, 0.6969]], "relaxed_in": "r²SCAN+U", "starting_structure": "one between the relaxed GdVO3 and YVO3, both begun in the structure of GdVO3, which is a calculated one from the Materials Project"}, "ground_state": {"method": "r²SCAN+U", "program": "dft", "energy_above_hull_meV_per_atom": 1}, "notes_on_the_results": {"notes": ["The cell's spins were started in the ferrimagnetic order that was found for GdVO3, but any on Y as they lie in YVO3, with its ions' orbitals filled as in the end members. No other start was tried, so a lower state may exist, and a real alloy's spins may be disordered. The mixing energy is taken from each end member's own lowest state, which for YVO3 is ferromagnetic.", "Of its spins, 16 of the 16 on V ended against the net moment, and none had turned over.", "The structure is the supercell's average, in GdVO3's symmetry, and the atoms lie up to 0.03 Å from its sites. A learned potential took the relaxation's first steps, and DFT finished it.", "The formation energy is relative to ferromagnetic hcp Gd, hcp Y (ferromagnetic in r²SCAN, unlike the real metal; the moments lower that metal by about 40 meV per Y atom), V's fitted energy and O₂'s fitted energy.", "Another structure of this formula, one built by analogy with a form of CaHoV₂O₆, in space group Pmn2_1, is level with the crystal, and has nearly the same volume."]}, "run_times": {"this_property": ["r²SCAN+U single point, 12 runs (20 atoms, spin-polarised): from 8 s (24 k-points, light settings) to 2.1 min (180 k-points) on 4 vCPUs, summing to 13 min.", "r²SCAN+U single point, 33 runs (spin-polarised, light settings): from 15 s to 1.8 min (both of those: 20 atoms, 90 k-points) on 16 vCPUs, summing to 22 min.", "r²SCAN+U search for the lowest filling of the orbitals, 4 runs (20 atoms, 18 k-points, spin-polarised, light settings): 36 s to 13 min each on 4 vCPUs, summing to 22 min.", "r²SCAN+U relaxation, 2 runs (20 atoms, spin-polarised): 80 s (36 k-points, 9 steps) and 5.1 min (180 k-points, 5 steps) on 4 vCPUs (Intel Xeon).", "r²SCAN+U relaxation (20 atoms, 90 k-points, spin-polarised, 4 steps): 23 s on 16 vCPUs (AMD EPYC).", "r²SCAN+U single point with band energies (20 atoms, 180 k-points, bands at 117 k-points, spin-polarised): 4 s on one H100 GPU.", "r²SCAN+U single point with band energies (20 atoms, 180 k-points, bands at 42 k-points, spin-polarised): 88 s on 4 vCPUs (Intel Xeon Platinum 8488C).", "The learned potential PET-OMat, first guess at the structure, which DFT may not use (20 atoms): 10 s on 4 vCPUs (AMD EPYC).", "r²SCAN+U single point, 10 runs (20 atoms): from 11 s (90 k-points, light settings) to 43 s (96 k-points, spin-polarised, light settings) on 4 vCPUs (AMD EPYC), summing to 4.8 min.", "r²SCAN+U single point, 24 runs (spin-polarised): from 16 s (20 atoms, 90 k-points, light settings) to 6.5 min (80 atoms, 48 k-points) on 16 vCPUs, summing to 27 min.", "r²SCAN+U relaxation, 4 runs (spin-polarised): from 24 s (20 atoms, 36 k-points, 8 steps) to 9.9 min (80 atoms, 3×3×3 k-mesh, 6 steps) on 16 vCPUs (AMD EPYC), summing to 12 min.", "r²SCAN+U single point with band energies, 5 runs (spin-polarised): from 17 s (20 atoms, 200 k-points, bands at 24 k-points) to 36 min (80 atoms, 48 k-points, bands at 60 k-points) on 16 vCPUs, summing to 57 min.", "The learned potential PET-OMat, relaxations of the shaken end members, with the choice of their supercell (80 atoms): 34 s on 4 vCPUs (AMD EPYC).", "icet and the learned potential PET-OMat, search for a special quasirandom structure, and its relaxation to start DFT from (80 atoms): 36 s on 4 vCPUs (AMD EPYC).", "HSE06 single point with band energies (80 atoms, 8 k-points, bands at 3 k-points, spin-polarised): 8.6 min on 32 vCPUs (AMD EPYC).", "Together these used 39 vCPU-hours and 4 s of an H100.", "Its runs, timed or not, include those on its pure end members."]}}